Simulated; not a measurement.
{"formula": "MnO", "space_group": "P6_3mc", "property": "magnetic ordering temperature, exchange couplings and magnons", "method": {"name": "r²SCAN linear response, with a classical Monte Carlo", "program": "The DFT code and UppASD 6.0.2"}, "notes": ["These values belong to the calculated collinear order, which may well not be the real one, and another order would have others.", "The spins are turned slightly, with all the electrons free to relax, and the energy is mapped on E = −Σ J e·e over pairs of unit vectors, so a positive J favours parallel spins.", "The response leaves out the U with which the crystal was relaxed.", "The model leaves out anisotropy, which can hold a collinear order against a small gain.", "The Curie–Weiss temperature is much rougher than an ordering temperature, and can have the wrong sign where couplings compete.", "A coupling's neighbours are the number of such pairs that an atom of its first site has, on average.", "With the same couplings, quantum spins S would have mean-field and Curie–Weiss temperatures (S + 1)/S times as large as these classical ones.", "The remaining notes are on the crystal's structure and ground state.", "In our tests on oxides of divalent Mn or Ni, the gap in r²SCAN with a U was mostly too narrow, by up to 1.8 eV.", "r²SCAN+U can choose the wrong magnetic order, or give one to a crystal that really has none."], "caution": "Some of these results are doubtful; see the notes after them.", "values": {"neel_temperature_K": null, "mean_field_temperature_K": null, "curie_weiss_temperature_K": -1140, "model_keeps_the_order": false, "magnon_bandwidth_meV": null, "mean_spins_with_what_they_induce_μB": {"Mn": 4.83}, "chief_couplings": [{"pair": "Mn–Mn", "distance_Å": 3.34, "neighbours": 6, "spins": "67% opposed", "J_meV": -21.1}, {"pair": "Mn–Mn", "distance_Å": 3.36, "neighbours": 6, "spins": "67% opposed", "J_meV": -28.9}, {"pair": "Mn–Mn", "distance_Å": 5.81, "neighbours": 6, "spins": "67% opposed", "J_meV": 0.34}, {"pair": "Mn–Mn", "distance_Å": 5.81, "neighbours": 4, "spins": "opposed", "J_meV": 0.18}, {"pair": "Mn–Mn", "distance_Å": 5.81, "neighbours": 8, "spins": "half opposed", "J_meV": 0.08}]}, "measured": ["Measured on MnO (fcc, Fm-3m): Curie-Weiss temperature -610 K."], "structure": {"cell": {"a": 3.363, "c": 5.431}, "sites": [["Mn", "2b", "1/3", "2/3", 0], ["O", "2b", "1/3", "2/3", 0.3781]], "relaxed_in": "r²SCAN+U (U = 1.7 eV on Mn)", "starting_structure": "a measured one from the Crystallography Open Database"}, "ground_state": {"method": "r²SCAN+U", "program": "dft", "energy_above_hull_meV_per_atom": 0, "magnetic_order": "antiferromagnetic"}, "notes_on_the_results": {"notes": ["In this calculation it is an insulator.", "All of one atom's couplings add up to: Mn +113 meV. In such a sum each counts as positive where it favours this order. The model fades them out between 7 and 14 Å, and each sum is of the faded ones, though the chief couplings are given whole. Pairs that the crystal's symmetry relates have different couplings in this order, which no Heisenberg model on a rigid lattice would give. One cause may be that the order strains the cell, so that the pairs' lengths differ from those listed by up to 0.09 Å. The couplings are therefore averaged, and then add up to: Mn +97.4 meV. In the model, parallel spins lie 197 meV per spin above this order, with the structure held.", "Cooled in UppASD, the model ends in a spiral or canted state, 1.6 meV per spin below this order. That gain is 3.1% of the cooled state's energy. In that state the Mn–Mn pairs at 3.36 Å that are parallel in this order have a mean cosine of −0.96, and the Mn–Mn pairs at 3.36 Å that are opposed in this order have a mean cosine of −0.14. That is for the averaged couplings. With those that were calculated, a small turn lowers this order's energy.", "In a classical Monte Carlo (UppASD) the cooled state orders at 111 K, against 389 K in mean field. Since that state isn't the collinear order that was calculated, neither of its temperatures is given as a value. Couplings from small turns may not hold so far from the calculated order, so they suggest only that turning some spins would lower it.", "The response is on a k-mesh of 250 points, with a smearing of 0.05 eV.", "For Cr, Mn, Fe and Ni, r²SCAN's couplings are usually too strong (judging by Alaei et al., arXiv:2504.15764). Classical spins order too low, which partly hides that in the temperature.", "The remaining notes are on the crystal's structure and ground state.", "The lowest calculated mixture of competing phases rests on the fitted energy of Mn, with which that metal's compounds are usually off by 0.1 eV for each of its atoms, and seldom by over 0.3. Alloys and other metal-rich compounds of Mn are left out in r²SCAN+U, and one of them might lower the mixture.", "In its magnetic order, a distortion strains the crystal by up to 1.5% and shifts atoms by up to 0.06 Å, which is averaged out in the structure that is given."]}, "run_times": {"this_property": ["r²SCAN single point (8 atoms, 144 k-points, spin-polarised, light settings): 13 s on 4 vCPUs (AMD EPYC).", "r²SCAN single point with exchange couplings (8 atoms, 250 k-points, spin-polarised): 5.5 min on 4 vCPUs (Intel Xeon).", "UppASD, classical Heisenberg Monte Carlo temperature scan with the model's ground state (4 spins and 856 couplings per cell, supercells of some thousands of spins): 5.7 min on 2 vCPUs (AMD EPYC).", "Together these used 34 vCPU-minutes."]}}